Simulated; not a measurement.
{"defect": "Al in place of Zr", "place": "2.4 Å from the electrode's outer plane at interface 1", "stack": "monoclinic ZrO₂(010) between TiN(001) electrodes", "series": ["Al in place of the oxide's cation, in a stack of monoclinic ZrO₂(010) between TiN(001) electrodes, by its depth", "Impurities in place of the oxide's cation at interface 1, in a stack of monoclinic ZrO₂(010) between TiN(001) electrodes, by the element", "Al in place of the oxide's cation at the interface, for monoclinic ZrO₂ between electrodes, by the electrode"], "model": "The clean cell has 288 atoms and an area of 108 Å², with sides of 10.7 and 10.8 Å. It repeats the electrode and the oxide with no vacuum, so it's a shorted capacitor with two interfaces, whose outer planes of metal are 21.6 Å apart. The electrode is 5 atomic planes of rock-salt TiN(001). It's strained by +3.3% and −2.3% in the plane, to fit the oxide, which has r²SCAN's lattice. The oxide has its exact formula, with no further oxygen for the electrode. From interface 1 to 2, its planes of 8 cations have 12, 12, 16, 16, 16, 16, 13 and 11 O atoms before, between and after them. The electrode has drawn O outwards, so that the oxide's outer layers are rebuilt and have O vacancies of their own. The learned potential PET-MAD annealed its faces from 2200 K, with springs that kept the electrode whole and the layers from mixing. r²SCAN took the lowest of 3 such stacks, tried 14 local disturbances on it (none of the last round lowered it by over 0.06 eV), and relaxed its atoms and period. It is one model, and a real interface has many structures. This stack's scavenging energies on an inner site of N are for the electrode's middle plane. ", "method": "Plane-wave PAW DFT, with waves that fade out about a cutoff of 510 eV and end at 561, a shifted 2×2×1 k-mesh and 0.2 eV of Gaussian smearing, extrapolated to none. The meta-GGA r²SCAN relaxed all the atoms. The screened hybrid HSE06, the meta-GGA LAK and the GGA PBEsol are single points on its structures. Each functional's last run had a search for lower electronic states, and a free spin unless a note says otherwise. A hybrid gives the oxide the widest gap of these, and is the least suited to the metal. The learned potential PET-MAD relaxed 13 starts at this site. r²SCAN relaxed 3 of the resulting forms. Before r²SCAN's lowest form was chosen, another learned potential relaxed 64 distortions of the best so far, which gave no new form to try. The lattice is the clean stack's. Every formation energy includes r²SCAN's step to a 4×4×1 mesh, which is −0.00 eV. The oxide's band edges are its bulk's in the same functional, lined up by the potential at its inner atoms. The cell is neutral, so any charge on the defect comes from the electrodes, whose Fermi level sets it. Every value is for this cell's 9.2 × 10¹³ defects per cm², with no correction to a lone defect. Inside the oxide that density favours smaller charges, lowers a positive defect's levels and raises a negative one's. No value has vibrations or temperature.", "known_errors": "Against 10 measured barriers for electrons, in stacks with stoichiometric interfaces, HSE06 was 1.34 eV off on average (42% of their size), mostly too low. That failed our check, as it did no better between like cases than predicting no change. Against 8 measured barriers for electrons, in stacks with oxidised interfaces, HSE06 was 0.80 eV off on average (25% of their size), mostly too low. That failed our check, as it did no better between like cases than predicting no change. A defect's shift of the barrier had the measured sign in 9 of 9 cases in HSE06, as a median over sites, though 7 of those medians were under 0.1 eV. No formation energy or size of a shift was checked. Where this model's barriers differ from a real gate's, a defect inside the oxide can take another charge there, and its energy differs by about its charge times that. In r²SCAN, doubling the cell's area (at one k-point) lowered the formation energies of charged defects inside the oxide by 0.07 to 0.21 eV in HfO₂ (four cases, averaging 3.5% of their mean size) and by 0.4 to 0.5 eV in SiO₂ (three, 23%). It moved two in amorphous Al₂O₃ by −0.1 and +0.7 eV, the second of which had rebuilt the small cell's glass, and two at an interface by up to 0.06 eV. A harder search, from other random starts, agreed within 0.02 eV in 22 of 23 sampled cases, and lowered one O vacancy in a glass by 1.4 eV (23%). Both used only PET-MAD. Further starts from another learned potential lowered 5 of 50 cases by over 0.1 eV, by a median of 0.4 eV (19%) and up to 4.8, and the method says whether this case had those. No search annealed, so a lower form can still be missed, above all in a glass.", "notes": ["In PBEsol the oxide's inner atoms hold a little charge at the Fermi level, in the tails of the electrode's states or in states of their own."], "conventions": "A formation energy exchanges atoms with fcc Al and hcp Zr. A solid element has its r²SCAN structure and no spin, and a hybrid's energy for a metal is a doubtful zero. Edges and peaks count from the Fermi level, and the near atoms' places from the defect, with z rising through the oxide from interface 1 to 2. The barrier runs from the Fermi level to the oxide's conduction edge. The bands' shift fades towards a far electrode because the two are shorted. The barrier's shift follows that of the bands back to the nearer interface, and a positive one raises the electrode's effective work function. A peak is one in the density of Kohn–Sham states on the oxide's atoms near the defect, between −5 and +2.8 eV, and isn't a charge transition level. An orbital of both spins that lay wholly on those atoms would count as two states.", "the_site_in_the_clean_stack_in_r²SCAN": [{"atom": "Zr132", "bonds_angstrom": ["O 2.06", "O 2.07", "O 2.10", "O 2.21", "O 2.24", "O 2.27", "N 2.49"], "bader_charge": 2.68}], "formation_energy_eV": {"HSE06": 2.38, "LAK": 1.88, "r²SCAN": 2.17, "PBEsol": 2.38}, "electron_barrier_of_the_clean_interface_eV": {"HSE06": 0.57, "LAK": 0.39, "r²SCAN": 0.38, "PBEsol": 0.32}, "shift_of_that_barrier_eV": {"HSE06": 0.15, "LAK": 0.13, "r²SCAN": 0.13, "PBEsol": 0.11}, "agreement_of_the_functionals": {"formation_energy": "the same sign in all, with a spread of 0.50 eV, or 23% of its mean size", "shift_of_the_barrier": "the same sign in all, with a spread of 0.04 eV, or 31% of its mean size"}, "relaxed_structure": {"r²SCAN": {"bonds_angstrom": {"Al289": {"O148": 1.82, "O121": 1.86, "O128": 1.9, "O138": 1.95, "O122": 2.1, "N97": 2.32}}, "new_bonds_between_host_atoms_angstrom": {"N116–Zr134": 2.72, "O122–Zr134": 2.31, "Zr131–O152": 2.13, "Zr134–O137": 2.7}, "broken_bonds_angstrom": {"Zr134–O141": 2.94, "Zr134–O148": 3.1, "O148–Zr154": 3.06}, "largest_move_of_a_host_atom_angstrom": {"within 5 Å": 1.54, "beyond": 0.33}, "near_atoms_angstrom": {"Al289": [0.0, 0.0, 0.0], "O148": [-0.1, 0.33, 1.79], "O121": [1.8, -0.36, -0.29], "O128": [-0.42, -1.83, -0.29], "O138": [0.22, 1.91, -0.33], "O122": [-1.97, 0.68, -0.3], "N97": [-0.12, 0.07, -2.31], "Ti103": [1.89, -0.34, -2.39], "Ti104": [-0.44, -1.99, -2.38], "Zr134": [-1.37, 2.79, 0.4], "Ti114": [0.25, 2.17, -2.33], "Ti115": [-2.15, 0.49, -2.36], "O152": [-2.81, -0.83, 1.81], "Zr160": [-1.38, 0.45, 3.27], "O144": [-2.53, 1.89, 1.93], "N109": [2.27, 1.75, -2.36], "Zr135": [3.7, -0.81, -0.09]}}}, "other_minima_without_the_electronic_search": {"r²SCAN": [{"eV_higher": 0.25, "bonded_to": "five O"}]}, "electrons": {"HSE06": {"oxide_edges_nearest_the_defect_in_the_clean_stack_eV": {"valence": -4.64, "conduction": 0.57}, "those_edges_as_the_layer_of_defects_shifts_them_eV": {"valence": -4.56, "conduction": 0.65}, "peaks_that_it_adds_in_that_gap": "none found", "bader_electrons_gained_by_the_electrode": -0.32, "bader_charges": {"Al289": 2.59, "O148": -1.45, "O121": -1.42, "O128": -1.42, "O138": -1.37, "O122": -1.41, "N97": -1.86}, "their_changes_from_the_clean_stack": {"O148": -0.08, "O121": -0.09, "O128": -0.09, "O138": -0.07, "O122": -0.06, "N97": -0.03}, "spin_on_the_near_atoms_muB": 0.01, "shift_of_the_oxide's_bands_eV_by_distance_from_that_interface": {"5 Å": 0.08, "8 Å": 0.11, "11 Å": 0.08, "14 Å": 0.05, "17 Å": 0.01}}, "LAK": {"oxide_edges_nearest_the_defect_in_the_clean_stack_eV": {"valence": -3.9, "conduction": 0.39}, "those_edges_as_the_layer_of_defects_shifts_them_eV": {"valence": -3.82, "conduction": 0.46}, "peaks_that_it_adds_in_that_gap": "none found", "bader_electrons_gained_by_the_electrode": -0.32, "bader_charges": {"Al289": 2.6, "O148": -1.45, "O121": -1.42, "O128": -1.42, "O138": -1.36, "O122": -1.4, "N97": -1.88}, "their_changes_from_the_clean_stack": {"O148": -0.08, "O121": -0.09, "O128": -0.1, "O138": -0.08, "O122": -0.06, "N97": -0.03}, "spin_on_the_near_atoms_muB": 0.0, "shift_of_the_oxide's_bands_eV_by_distance_from_that_interface": {"5 Å": 0.09, "8 Å": 0.11, "11 Å": 0.08, "14 Å": 0.04, "17 Å": 0.01}}, "r²SCAN": {"oxide_edges_nearest_the_defect_in_the_clean_stack_eV": {"valence": -3.78, "conduction": 0.38}, "those_edges_as_the_layer_of_defects_shifts_them_eV": {"valence": -3.7, "conduction": 0.45}, "peaks_that_it_adds_in_that_gap": "none found", "bader_electrons_gained_by_the_electrode": -0.31, "bader_charges": {"Al289": 2.6, "O148": -1.44, "O121": -1.4, "O128": -1.4, "O138": -1.35, "O122": -1.39, "N97": -1.82}, "their_changes_from_the_clean_stack": {"O148": -0.09, "O121": -0.09, "O128": -0.1, "O138": -0.08, "O122": -0.06, "N97": -0.04}, "spin_on_the_near_atoms_muB": 0.0, "shift_of_the_oxide's_bands_eV_by_distance_from_that_interface": {"5 Å": 0.08, "8 Å": 0.11, "11 Å": 0.07, "14 Å": 0.04, "17 Å": 0.01}}, "PBEsol": {"oxide_edges_nearest_the_defect_in_the_clean_stack_eV": {"valence": -3.28, "conduction": 0.32}, "those_edges_as_the_layer_of_defects_shifts_them_eV": {"valence": -3.21, "conduction": 0.38}, "peaks_that_it_adds_in_that_gap": "none found", "bader_electrons_gained_by_the_electrode": -0.27, "bader_charges": {"Al289": 2.54, "O148": -1.39, "O121": -1.35, "O128": -1.35, "O138": -1.3, "O122": -1.33, "N97": -1.72}, "their_changes_from_the_clean_stack": {"O148": -0.09, "O121": -0.1, "O128": -0.11, "O138": -0.09, "O122": -0.07, "N97": -0.04}, "spin_on_the_near_atoms_muB": 0.0, "shift_of_the_oxide's_bands_eV_by_distance_from_that_interface": {"5 Å": 0.06, "8 Å": 0.09, "11 Å": 0.06, "14 Å": 0.04, "17 Å": 0.01}}}, "run_times": ["search of the defect's forms with the learned potential PET-MAD (288 atoms): 284 s on 16 vCPUs (AMD EPYC).", "relaxation with r²SCAN, 4 runs (288 atoms): 156 to 2,438 s each on 16 vCPUs (AMD EPYC, AMD EPYC 9755, Intel Xeon 6975P-C).", "single point with r²SCAN, 4 runs (288 atoms): 542 to 1,100 s each on 32 vCPUs (AMD EPYC, Intel Xeon).", "relaxation with r²SCAN, 2 runs (288 atoms): 339 to 1,364 s each on 32 vCPUs (AMD EPYC, AMD EPYC 9755).", "relaxations with a learned potential, and not DFT (288 atoms): 11 s on one shared H100.", "single point with r²SCAN (288 atoms): 2,047 s on 16 vCPUs (Intel Xeon).", "single point with HSE06 (288 atoms): 288 s on one H200.", "run in the DFT code that needed a larger machine (288 atoms): 2,565 s on 60 vCPUs (AMD EPYC).", "single point with HSE06 (288 atoms): 250 s on one H100.", "single point with LAK (288 atoms): 827 s on 32 vCPUs (AMD EPYC).", "single point with LAK (288 atoms): 3,569 s on 16 vCPUs (Intel Xeon).", "single point with PBEsol (288 atoms): 513 s on 32 vCPUs (AMD EPYC).", "single point with PBEsol (288 atoms): 3,150 s on 16 vCPUs (Intel Xeon Platinum 8488C)."]}